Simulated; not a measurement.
{"title": "I₂ breaking the Ge–Ge back bond of (*Ge)₃GeI, on Ge(111), with one H on each top Ge atom", "sort": "cleavage of a back bond", "process": "chemical etching, by neutral molecules or atoms in a vacuum, with no ions, light or solvent", "equation": "(*Ge)₃GeI + I₂(g) → (*Ge)₂GeI₂ + *GeI", "notation": "A star marks an atom that is bound to the rest of the solid, a dot a dangling bond, and (g) one molecule or atom in the gas.", "surface": "Ge(111), with one H on each top Ge atom. On the reacting Ge atom, I took the place of H.", "molecules": ["I₂, iodine"], "series": [{"series": "A molecule breaks one of a surface atom's bonds (the proton's relay: none; the surface: Ge(111), with one H on each top Ge atom; the site: 1; the bond: to *Ge (a back bond); the atom's end groups: I; the atom's bonds to the solid: 3)", "what_changes": "the etchant", "here": "I₂"}, {"series": "A molecule breaks one of a surface atom's bonds (the etchant: I₂; the proton's relay: none; the atom's end groups: I; the atom's bonds to the solid: 3; the kind of bond: one to the solid)", "what_changes": "the surface and its site, and where an atom has unlike bonds the one that breaks", "here": "Ge(111), with one H on each top Ge atom; site 1; (*Ge)₃GeI; bond to *Ge (a back bond)"}, {"series": "A molecule breaks one of a surface atom's bonds (the etchant: I₂; the proton's relay: none; the surface: Ge(111), with one H on each top Ge atom; the site: 1; the atom's end groups at first: I; the kind of bond: one to the solid; the earlier steps' gas: HI)", "what_changes": "the number of earlier steps on that atom", "here": "0, (*Ge)₃GeI, bond to *Ge (a back bond)"}, {"series": "A molecule breaks one of a surface atom's bonds (the etchant: X₂; the proton's relay: none; the surface: Ge(111), with one H on each top Ge atom; the site: 1; the bond: to *Ge (a back bond); the atom's end groups: X; the atom's bonds to the solid: 3)", "what_changes": "the halogen X", "here": "I"}], "method": {"slab": "The slab was cut from the bulk crystal, with 3 bilayers and an H-capped back. The lowest bilayer and its H are held. For this record DFT relaxed all but the 27 held atoms of the slab's 72 (Ge₅₄H₁₇I), in a periodic cell of 12.00 by 12.00 Å at 120° (1.25 nm²) that is 27.5 Å high.", "dft": "Plane-wave PAW DFT, with a cutoff of 510 eV (around which the plane waves fade out), a 2×2 mesh of k-points shifted from Γ by 0.5 and 0.5 of a step, Gaussian smearing of 0.01 eV and a dipole correction. Each gas is one molecule in a box, at the same cutoff. Structures were converged on r²SCAN+rVV10's own forces, to 0.03 eV/Å unless a doubt says otherwise, by our optimiser, in which a learned potential only chooses the next point. Each energy is then a single point with a search for lower electronic states, magnetic ones included. The values in HSE06-D3(BJ), rev-vdW-DF2 and RPBE are such single points on r²SCAN+rVV10's structures, and not those methods' own minima or saddles. RPBE has no dispersion term, so can put a state that dispersion binds, as it does a large adsorbed molecule, far too high.", "search": "Paths were searched with the potential PET-MAD (PET-MAD-S 1.6, learned from r²SCAN without spin), with D3(BJ) added. From 3 choices of reacting atoms it relaxed 114 poses with the bonds half made, tried to climb from 8 of them to saddles, and drove the bonds from 26 other starts, and found 4 paths, repeats included. 2 of the lowest paths were then tried in DFT. The record gives one that runs downhill from the gas if there is one, and otherwise the lowest, preferring those without side reactions. Each saddle has a negative curvature in DFT, and was followed down on both sides. A lower path, or another reaction altogether, may exist. Any barrier between the gas and the path's start wasn't searched for in DFT. Beside those counts, a second search from 26 new starts, with another learned potential, offered DFT one further path. The path that is given came from it. Paths that begin after some other reaction were refused. That was so for 5 of the first search's tries, so another reaction may come first. The lowest product was also sought by a second search, from new starts.", "clusters": "A value “on a cluster” is the slab's in HSE06-D3(BJ), plus the named method's less HSE06-D3(BJ)'s on H21Ge13I3, which is cut from each structure around the reacting atoms, with H on its 19 cut bonds. A gas is its own cluster. Those runs are the DFT code's, all-electron and scalar-relativistic, with the functionals in x2c-TZVPPall with added diffuse functions, and with no counterpoise correction. Whatever the cluster leaves out, such as most of a molecule's binding by dispersion, stays the hybrid's. As a test of the cut, the change from r²SCAN+rVV10 to HSE06-D3(BJ) in the barrier differs by 0.07 eV between cluster and slab, or 4% of that value.", "zero_point_terms": "They are harmonic, from the vibrations of 12 atoms at and around the reacting bonds, with all the others held.", "warnings": "The optimiser's points go through the program's interface for dynamics, which can warn of a trajectory's energy whenever the search jumps to an unrelated structure. A real change of electronic state at a given structure shows against its single point, and is then listed as a doubt."}, "known_errors": ["Where 17 saddles from the same search were set against experiments, mostly for small molecules on silicon and metals, r²SCAN+rVV10's energy from the gas was off by 0.38 eV on average (70% of their mean size), and too low in 16. Against seven measured activation energies of eliminations from silanes, halodisilanes and germanes in the gas, r²SCAN+rVV10 with zero-point terms was off by 0.18 eV on average (8%), and missed our mark on the changes between like reactions (0.28 eV off, or about 100% of their mean size). On those molecules ωB97M-V (7%) and CCSD(T) (5%) met our marks. The highest step of one atom's removal didn't predict the measured activation energies of eight whole etches of Si and SiO₂, and missed our mark. Three of those, all by halogens or their atoms, had a stage for which no path to a stable product was found, and the other five were off by 0.8 eV on average (about 80%).", "In a random 44 steps with a whole barrier, a harder search from another seed moved that by a mean 0.04 eV (3%), and lowered no highest saddle by over 0.05 eV, but in two it found only a barrier 0.3 or 0.5 eV (5 or 48%) higher. Of eight with a partial or stray path, it lowered one by 1.05 eV (75% of those barriers' mean). Of 11 with no barrier, it gave a saddle in one. ", "Energies are electronic ones, extrapolated to no smearing, with no zero-point, thermal or entropy terms and no spin–orbit coupling. They hold for this slab and coverage, and the slab's size wasn't varied for this case."], "doubts": ["In this step both of the molecule's halves form new bonds. A step in which one atom is taken and the rest escapes as a radical wasn't searched, and may be easier.", "Some of these results are doubtful; see the notes after them."], "reacting_bonds": {"mechanism_searched": "The reacting Ge atom gains I, and the Ge atom from which it parts gains I.", "site_and_mechanism": "directly", "bonds_to_form": ["Ge46–I73", "Ge40–I74"], "bonds_to_break": ["I73–I74", "Ge46–Ge40"]}, "outcome": "Two saddles were found on the path.", "values": [{"quantity": "barrier, with further reactions", "definition": "The energy of saddle 2 less that of the path's start. It's the path's largest rise from a minimum to a later saddle. Each method takes its own largest such value, among the sound states that it calculated, so in ωB97M-V on a cluster it's from the path's start to saddle 1. It isn't that of the equation as written, since other bonds have changed too (in saddle 2, Ge31–Ge40 parted or parting).", "eV": {"r²SCAN+rVV10": 1.94, "HSE06-D3(BJ)": 1.91, "rev-vdW-DF2": 1.75, "RPBE": 2.23, "ωB97M-V on a cluster": 2.06}, "agreement": "The slab's 3 methods with dispersion span 0.19 eV, or 10% of r²SCAN+rVV10's value.", "zero_point_term_to_add_eV": {"r²SCAN+rVV10": -0.01}}, {"quantity": "saddle's energy from the gas, with further reactions", "definition": "The energy of saddle 2 less that of the reactants apart. It's negative where the saddle lies below the gas's level. Each method takes its own largest such value, among the sound states that it calculated, so in ωB97M-V on a cluster it's from the reactants apart to saddle 1. It isn't that of the equation as written, since other bonds have changed too (in saddle 2, Ge31–Ge40 parted or parting).", "eV": {"r²SCAN+rVV10": 1.51, "HSE06-D3(BJ)": 1.33, "rev-vdW-DF2": 1.31, "RPBE": 2.27, "ωB97M-V on a cluster": 1.7}, "agreement": "The slab's 3 methods with dispersion agree on the sign, and span 0.20 eV, or 13% of r²SCAN+rVV10's value. RPBE, without dispersion, has the same sign as r²SCAN+rVV10.", "zero_point_term_to_add_eV": {"r²SCAN+rVV10": 0.0}}, {"quantity": "reverse barrier, with further reactions", "definition": "The energy of saddle 2 less that of the path's end. It's the largest such rise on the way back from the path's end. Each method takes its own largest such value, among the sound states that it calculated, so in ωB97M-V on a cluster it's from the path's end to saddle 1. It isn't that of the equation as written, since other bonds have changed too (in saddle 2, Ge31–Ge40 parted or parting; in the path's end, Ge31–Ge40 parted).", "eV": {"r²SCAN+rVV10": 0.18, "HSE06-D3(BJ)": 0.12, "rev-vdW-DF2": 0.26, "RPBE": 0.42, "ωB97M-V on a cluster": 0.32}, "agreement": "The slab's 3 methods with dispersion span 0.14 eV, or 78% of r²SCAN+rVV10's value.", "zero_point_term_to_add_eV": {"r²SCAN+rVV10": 0.0}}, {"quantity": "largest rise, with further reactions", "definition": "Each method's own largest rise from one state to a later one, between the reactants and the products, among the states that it calculated. In r²SCAN+rVV10 it's from the path's start to saddle 2. It isn't that of the equation as written, since other bonds have changed too (in saddle 2, Ge31–Ge40 parted or parting).", "eV": {"r²SCAN+rVV10": 1.94, "HSE06-D3(BJ)": 1.91, "rev-vdW-DF2": 1.75, "RPBE": 2.27, "ωB97M-V on a cluster": 2.06}, "agreement": "The slab's 3 methods with dispersion span 0.19 eV, or 10% of r²SCAN+rVV10's value.", "zero_point_term_to_add_eV": {"r²SCAN+rVV10": -0.01}}, {"quantity": "adsorption energy", "definition": "The energy of the path's start less that of the reactants apart. It's negative where the gas binds, before it reacts. Only places near the reacting sites were searched.", "eV": {"r²SCAN+rVV10": -0.43, "HSE06-D3(BJ)": -0.58, "rev-vdW-DF2": -0.44, "RPBE": 0.04, "ωB97M-V on a cluster": -0.36}, "agreement": "The slab's 3 methods with dispersion agree on the sign, and span 0.15 eV, or 35% of r²SCAN+rVV10's value. RPBE, without dispersion, has the opposite sign to r²SCAN+rVV10.", "zero_point_term_to_add_eV": {"r²SCAN+rVV10": 0.01}}, {"quantity": "reaction energy, with further reactions", "definition": "The energy of the path's end less that of the reactants apart. It's negative where the step releases energy. The product is the minimum in which this path ends, and may not be the lowest. It isn't that of the equation as written, since other bonds have changed too (in the path's end, Ge31–Ge40 parted).", "eV": {"r²SCAN+rVV10": 1.33, "HSE06-D3(BJ)": 1.2, "rev-vdW-DF2": 1.05, "RPBE": 1.85, "ωB97M-V on a cluster": 1.38}, "agreement": "The slab's 3 methods with dispersion agree on the sign, and span 0.28 eV, or 21% of r²SCAN+rVV10's value. RPBE, without dispersion, has the same sign as r²SCAN+rVV10.", "zero_point_term_to_add_eV": {"r²SCAN+rVV10": 0.0}}], "notes": ["No rate is given, since the barrier or the vibrations that were calculated don't support one."], "states": {"about": "All of these are r²SCAN+rVV10's, unless a key names another method. An atom's number is its place in the cell, and a bonded neighbour is any atom within about 1.3 times the sum of the covalent radii, which at a saddle can be a mere contact. Energies count from the surface before the step, with any arriving gas far away. An imaginary wavenumber is from DFT's curvature along a direction that the optimiser's model gave, so its size is a lower limit. Stiff vibrations are the harmonic ones above 1300 cm⁻¹, of the atoms around the reacting bonds alone. Bader's charges are left out where their basins were doubtful, and on a slab with covalent bonds between like atoms, where their signs can mislead. Löwdin's are on another scale, and are too positive by the electrons that their orbitals miss, as their mean shows. A slab's gap and edges are those of the whole thin slab at its k-points, surface states and underside included, so they aren't the material's own. Those points omit Γ, so they can overstate even the slab's gap, and serve only to compare states. Where a molecule has no bound empty level, its LUMO is a state of its box. The dipole is the whole cell's, and is positive where its positive end is on top.", "in_order": [{"state": "the surface before the step", "is": "a minimum", "lengths_Å": {"Ge46–Ge40": 2.44}, "stiff_vibrations_per_cm": [2051, 2054], "bonded_neighbours_Å": {"Ge40": "Ge50 2.44, Ge49 2.44, Ge46 2.44, Ge31 2.44", "Ge46": "Ge40 2.44, Ge39 2.44, Ge37 2.44, I72 2.57"}, "loewdin_charges_e": {"Ge40": 0.02, "Ge46": 0.14, "mean of all atoms": 0.03}, "gap_eV": {"r²SCAN+rVV10": 1.48, "HSE06-D3(BJ)": 1.82}, "band_edges_from_the_vacuum_eV": {"r²SCAN+rVV10": {"highest_filled": -4.95, "lowest_empty": -3.47}, "HSE06-D3(BJ)": {"highest_filled": -5.13, "lowest_empty": -3.3}}, "dipole_e_Å": -0.17}, {"state": "the arriving gas", "is": "a molecule of I₂", "lengths_Å": {"I73–I74": 2.67}, "bonded_neighbours_Å": {"I73": "I74 2.67", "I74": "I73 2.67"}, "loewdin_charges_e": {"I73": 0.04, "I74": 0.04, "mean of all atoms": 0.04}, "homo_lumo_gap_eV": {"r²SCAN+rVV10": 2.19, "HSE06-D3(BJ)": 2.99}}, {"state": "the path's start", "is": "a minimum", "energy_eV": -0.43, "lengths_Å": {"Ge46–I73": 4.59, "Ge40–I74": 5.87, "I73–I74": 2.74, "Ge46–Ge40": 2.45}, "stiff_vibrations_per_cm": [2077, 2079], "bonded_neighbours_Å": {"Ge40": "Ge50 2.44, Ge49 2.44, Ge46 2.45, Ge31 2.47", "Ge46": "Ge39 2.44, Ge37 2.44, Ge40 2.45, I72 2.62", "I73": "I74 2.74, I72 3.23", "I74": "I73 2.74"}, "loewdin_charges_e": {"Ge40": 0.02, "Ge46": 0.14, "I73": 0.02, "I74": -0.11, "mean of all atoms": 0.03}, "gap_eV": {"r²SCAN+rVV10": 1.29, "HSE06-D3(BJ)": 1.71}, "dipole_e_Å": -0.44, "other_bonds_since_the_reactants": "I72–I73 formed"}, {"state": "saddle 1", "is": "a saddle", "energy_eV": 1.21, "lengths_Å": {"Ge46–I73": 2.71, "Ge40–I74": 4.81, "I73–I74": 3.01, "Ge46–Ge40": 3.29}, "angles_deg": {"I74–I73–Ge46": 176, "Ge40–Ge46–I73": 59, "I73–I74–Ge40": 37, "Ge46–Ge40–I74": 88}, "imaginary_wavenumber_per_cm": 48, "stiff_vibrations_per_cm": [2078, 2079], "bonded_neighbours_Å": {"Ge40": "Ge49 2.42, Ge50 2.42, Ge31 2.51, I73 3.00", "Ge46": "Ge37 2.48, Ge39 2.48, I72 2.62, I73 2.71", "I73": "Ge46 2.71, Ge40 3.00, I74 3.01", "I74": "I73 3.01"}, "loewdin_charges_e": {"Ge40": 0.13, "Ge46": 0.07, "I73": 0.2, "I74": -0.37, "mean of all atoms": 0.03}, "gap_eV": {"r²SCAN+rVV10": 0.56, "HSE06-D3(BJ)": 0.84}, "dipole_e_Å": -0.87}, {"state": "intermediate 1", "is": "a minimum", "energy_eV": 1.13, "lengths_Å": {"Ge46–I73": 2.59, "Ge40–I74": 4.25, "I73–I74": 3.23, "Ge46–Ge40": 3.62}, "other_bonds_since_the_reactants": "Ge40–I73 formed"}, {"state": "saddle 2", "is": "a saddle", "energy_eV": 1.51, "lengths_Å": {"Ge46–I73": 2.6, "Ge40–I74": 3.0, "I73–I74": 3.4, "Ge46–Ge40": 3.86}, "angles_deg": {"I74–I73–Ge46": 152, "Ge40–Ge46–I73": 43, "I73–I74–Ge40": 48, "Ge46–Ge40–I74": 116}, "imaginary_wavenumber_per_cm": 71, "stiff_vibrations_per_cm": [2072, 2073], "bonded_neighbours_Å": {"Ge40": "Ge49 2.41, Ge50 2.42, I73 2.64, I74 3.00", "Ge46": "Ge37 2.46, Ge39 2.46, I73 2.60, I72 2.63", "I73": "Ge46 2.60, Ge40 2.64", "I74": "Ge40 3.00"}, "loewdin_charges_e": {"Ge40": 0.16, "Ge46": 0.18, "I73": 0.28, "I74": -0.34, "mean of all atoms": 0.03}, "gap_eV": {"r²SCAN+rVV10": 1.13, "HSE06-D3(BJ)": 1.49}, "dipole_e_Å": -0.3, "other_bonds_since_the_reactants": "Ge31–Ge40 parted"}, {"state": "the path's end", "is": "a minimum", "energy_eV": 1.33, "lengths_Å": {"Ge46–I73": 2.68, "Ge40–I74": 2.61, "I73–I74": 3.69, "Ge46–Ge40": 4.15}, "stiff_vibrations_per_cm": [2019, 2020], "bonded_neighbours_Å": {"Ge40": "Ge49 2.44, Ge50 2.45, I74 2.61, I73 2.61", "Ge46": "Ge37 2.47, Ge39 2.47, I72 2.65, I73 2.68", "I73": "Ge40 2.61, Ge46 2.68", "I74": "Ge40 2.61"}, "loewdin_charges_e": {"Ge40": 0.2, "Ge46": 0.21, "I73": 0.23, "I74": -0.15, "mean of all atoms": 0.03}, "gap_eV": {"r²SCAN+rVV10": 0.9, "HSE06-D3(BJ)": 1.26}, "dipole_e_Å": -0.01, "other_bonds_since_the_reactants": "Ge40–I73 formed, and Ge31–Ge40 parted"}]}, "structures": {"about": "Positions in Å of the reacting groups and the atoms that hold them, with the vacuum along +z. The minima and saddles are r²SCAN+rVV10's. The slab is periodic in its plane, so two bonded atoms may be printed a cell apart.", "the path's start": "Ge31 6.00 8.08 11.65; Ge37 1.97 8.10 14.03; Ge39 4.01 4.58 14.03; Ge40 6.04 8.10 14.13; Ge46 3.99 6.91 14.74; Ge49 8.05 6.91 14.86; Ge50 6.01 10.43 14.86; I72 3.65 6.72 17.33; I73 6.27 8.21 18.50; I74 8.57 9.50 19.24", "saddle 1": "Ge31 5.96 8.06 11.69; Ge37 1.99 8.08 14.14; Ge39 4.00 4.60 14.14; Ge40 6.28 8.24 14.18; Ge46 3.63 6.71 15.39; Ge49 8.18 6.91 14.83; Ge50 6.07 10.55 14.84; I72 2.27 5.92 17.49; I73 5.49 7.77 17.04; I74 7.66 9.02 18.72", "saddle 2": "Ge31 6.01 8.09 12.02; Ge37 1.92 8.10 14.09; Ge39 3.98 4.53 14.09; Ge40 6.60 8.42 15.07; Ge46 3.27 6.50 15.38; Ge49 8.34 6.75 14.96; Ge50 6.02 10.76 14.96; I72 2.00 5.77 17.56; I73 5.04 7.52 17.00; I74 7.93 9.19 17.66", "the path's end": "Ge31 6.01 8.08 12.06; Ge37 1.91 8.12 14.08; Ge39 3.99 4.52 14.08; Ge40 6.86 8.57 15.84; Ge46 3.28 6.51 15.36; Ge49 8.34 6.80 15.04; Ge50 6.06 10.73 15.03; I72 1.96 5.75 17.53; I73 4.94 7.46 17.23; I74 8.05 9.26 18.05"}, "notes_on_the_results": {"doubts": ["By the path's end, Ge31–Ge40 parted too. The equation doesn't show that, and the energies include it.", "In the path's end I73 bridges Ge40 and Ge46, which the equation doesn't show."]}, "run_times": ["r²SCAN+rVV10 relaxation, with the learned potential PET-MAD choosing the steps, 8 runs (72 to 74 atoms): 49 to 706 s each on 16 vCPUs (AMD EPYC, Intel Xeon).", "r²SCAN+rVV10 single point, with a search for lower electronic states, 13 runs (72 to 74 atoms): 128 to 419 s each on 16 vCPUs (AMD EPYC, Intel Xeon).", "search for the step's paths with the learned potential PET-MAD and D3(BJ) (74 atoms): 2,519 s on 16 vCPUs (Intel Xeon).", "starts for a second search with the learned potential PET-MAD and D3(BJ) (74 atoms): 128 s on 8 vCPUs (Intel Xeon).", "searches for saddles and their ends with a learned potential, and not DFT (74 atoms): 213 s on one shared H100.", "single points on a second search's paths with the learned potential PET-MAD and D3(BJ) (74 atoms): 28 s on 4 vCPUs (AMD EPYC).", "r²SCAN+rVV10 relaxation of a molecule in the DFT code, with the learned potential PET-MAD choosing the steps (2 atoms): 13 s on 8 vCPUs (AMD EPYC).", "r²SCAN+rVV10 single point of a molecule in the DFT code, with a search for lower electronic states (2 atoms): 11 s on 8 vCPUs (AMD EPYC).", "r²SCAN+rVV10 search for saddles and their ends in the DFT code, with the learned potential PET-MAD choosing the steps (74 atoms): 1,548 s on 16 vCPUs (Intel Xeon).", "search for the lowest product with the learned potential PET-MAD and D3(BJ) (74 atoms): 340 s on 16 vCPUs (AMD EPYC).", "first guesses at the step's saddles with the learned potential PET-MAD and D3(BJ) (74 atoms): 169 s on 16 vCPUs (AMD EPYC).", "relaxations with a learned potential, and not DFT (74 atoms): 29 s on one shared H100.", "rev-vdW-DF2 single point of a molecule in the DFT code, with a search for lower electronic states (2 atoms): 9 s on 8 vCPUs (AMD EPYC).", "RPBE single point of a molecule in the DFT code, with a search for lower electronic states (2 atoms): 6 s on 8 vCPUs (AMD EPYC).", "HSE06-D3(BJ) single point of a molecule in the DFT code, with a search for lower electronic states (2 atoms): 19 s on 8 vCPUs (AMD EPYC 9755).", "rev-vdW-DF2 single point, with a search for lower electronic states (72 atoms): 147 s on 16 vCPUs (Intel Xeon).", "RPBE single point, with a search for lower electronic states (72 atoms): 71 s on 16 vCPUs (AMD EPYC).", "HSE06-D3(BJ) single point, with a search for lower electronic states (72 atoms): 22 s on one H100.", "rev-vdW-DF2 single points on 4 structures in the DFT code, with a search for lower electronic states (74 atoms): 607 s on 16 vCPUs (Intel Xeon).", "RPBE single points on 4 structures in the DFT code, with a search for lower electronic states (74 atoms): 774 s on 16 vCPUs (Intel Xeon).", "HSE06-D3(BJ) single points on 4 structures in the DFT code, with a search for lower electronic states (74 atoms): 87 s on one H100.", "r²SCAN+rVV10 force constants by finite differences in the DFT code, 5 runs (72 to 74 atoms): 718 to 2,208 s each on 16 vCPUs (AMD EPYC, AMD EPYC 9755, Intel Xeon).", "r²SCAN+rVV10 force constants by finite differences in the DFT code (2 atoms): 20 s on 8 vCPUs (AMD EPYC).", "single points of a molecule or a capped cluster in HSE06-D3(BJ), ωB97M-V, r²SCAN+rVV10, in a triple-zeta basis, in the DFT code, 5 runs (35 to 37 atoms): 66 to 136 s each on 16 vCPUs (AMD EPYC, AMD EPYC 9755, Intel Xeon).", "single points of a molecule or a capped cluster in HSE06-D3(BJ), ωB97M-V, r²SCAN+rVV10, in a triple-zeta basis, in the DFT code (2 atoms): 4 s on 8 vCPUs (AMD EPYC)."]}